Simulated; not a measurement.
{"formula": "Cs3Co2Br8", "space_group": "R-3m", "property": "magnetic ground state among collinear orders", "method": {"name": "r²SCAN+U+rVV10 (U = 2.3 eV on Co)", "program": "dft", "known_error": "On oxides and halides with a U in our tests, it told rightly whether a magnet has a net moment or is an antiferromagnet in 158 of 184, missed measured ordered moments by 0.3 μB on average, and gave an order to 10 of 11 that really have none. Its competing phases and elements may have used any of our builds. Put on one zero, their energies agreed within 0.13 meV per atom in nine of ten, but about one magnetic run in fifty ended in another state."}, "notes": ["The moments are spins alone, and a site's is that within a sphere whose radius is about 0.4 of its atom's shortest bond.", "A label such as Br2 counts that element's sites, in the structure's order.", "The polarisation is averaged over about 0.1 eV."], "caution": "Some of these results are doubtful; see the notes after them.", "structure": {"cell": {"a": 7.363, "c": 29.771}, "sites": [["Cs", "3a", 0, 0, 0], ["Cs", "6c", 0, 0, 0.2081], ["Co", "6c", 0, 0, 0.4059], ["Br", "6c", 0, 0, 0.3262], ["Br", "18h", 0.172, 0.828, 0.5629]], "relaxed_in": "r²SCAN+U+rVV10 (U = 2.3 eV on Co)", "starting_structure": "a calculated one from the Alexandria database"}, "values": {"magnetic_order": "ferromagnetic", "kind_of_order_is_decided_in_this_method": false, "net_moment_μB_per_formula_unit": 5.0, "magnetisation_T": 0.13, "site_moments_μB": {"Co": 2.49, "Br2": -0.04}, "spin_polarisation_at_fermi_level_percent": 86, "whole_band_gap_of_the_insulating_spin_eV": 3.11, "list_of_orders": [{"order": "spins opposed in all of the Co–Co pairs at 5.60 Å and none at 6.06 Å", "energy_meV_per_magnetic_atom": -0.1}, {"order": "parallel spins", "energy_meV_per_magnetic_atom": 0}, {"order": "spins opposed in all of the Co–Co pairs at 5.60 Å and all at 6.06 Å", "energy_meV_per_magnetic_atom": 0.1}, {"order": "spins opposed in none of the Co–Co pairs at 5.60 Å and all at 6.06 Å", "energy_meV_per_magnetic_atom": 0.4}]}, "ground_state": {"method": "r²SCAN+U+rVV10", "program": "dft", "energy_above_hull_meV_per_atom": 66}, "notes_on_the_results": {"notes": ["By their coarse meshes of k-points, the list's energies can be several meV off.", "The magnetic order is undecided, since the lowest states are too close to rank with confidence. One of them has opposed spins and no net moment, and the values are for another.", "This is the lowest state found from 12 collinear starts. The list's distances and energies, per Co, are from rougher runs with fewer k-points, on the structure relaxed from parallel spins. The differences below zero are too small for those runs to tell, and the lowest had no final run. The list leaves out further states, from +17.0 up.", "The electrons with a U may settle in several states, and this is the lowest that a search found in this cell. A run that starts from free atoms' orbitals, with high parallel spins, ends instead in another metallic state. That lies 2 meV per atom above the lowest state that a search of the orbitals finds, with both on a starting guess that a learned potential had relaxed and DFT hadn't.", "It is a half-metal, with its gap in the minority spin. The polarisation's average reaches an edge of that gap, so the polarisation isn't a half-metal's 100% in the other spin, and the crystal may only be near one.", "The crystal comes out as a metal with its U, which suits insulators: a U favours moments, and an order of charges or orbitals that would open a gap can be missed."]}}